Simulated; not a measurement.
{"what": "The least recoil energy that knocks Cl off a surface, as in sputtering and in the ion step of plasma atomic layer etching", "surface": "bare Si(100), with buckled dimers (p(2×2)), then modified (added Cl: 6 in the cell, or 5.1 per nm²)", "kick": "It's given to the Cl atom, along the outward normal.", "series": "Other records change the material, its ending, the modifier, its coverage, the kicked atoms or the angle.", "method": "Born–Oppenheimer molecular dynamics in plane-wave PAW DFT, with r²SCAN in VASP, a cutoff of 400 eV and no dipole correction. It has a shifted 2×2 mesh, Gaussian smearing of 0.08 eV, whose free energy it follows, and the PAW files Cl, H and Si.", "search": "The kicked atoms are given one common velocity, and the rest start still, at 0 K. Velocity Verlet moves them on VASP's forces, with no thermostat and a time step that keeps each move under about 0.1 Å. As bonds stretch, the electrons are solved again from spin-polarised starts, and a lower state is taken. A trial near the threshold then goes back to about where that state became the lower. The energy that it still gains is added to the outward motion of the kicked atoms and their ligands. A trial ends once the leading atom has turned back, or has come clear, with whatever it carries, by 2.5 Å more than the covalent radii's sum and at least 4 Å, or by 0.8 Å less once it's over the whole slab and pulled by under 0.2 eV/Å. One that does neither in 1.6 ps or 700 steps, or that nears the slab's next image, counts as not leaving. One that is clear counts as leaving if it has energy to spare. That is its kinetic energy along the normal, less the binding that remains and the numerical drift of the total energy, of which a hot molecule, or one with atoms that weren't kicked, is charged only its rise's share. The binding comes from the slab and the fragment calculated apart, each neutral and as it stands. Kicks are tried until one that takes it off and one that doesn't lie within 6%. That assumes that a stronger kick never does less, which can fail where the atom runs into others or can take them with it. Where that seemed likely, a weaker kick was tried too.", "limits": "This is one site and one direction, and counts only the first flight. What leaves is taken to be neutral, and the electrons stay in their lowest state that was found. Their total spin is free to change, which a real flight may be too quick for, and would then cost more. There are no vibrations, which would spread the threshold, and no spin–orbit coupling, which would lower it for a heavy open-shell atom. It isn't the ion energy at which sputtering begins, since an ion passes on only part of its energy, and that has to be turned outwards.", "check_against_measurements": "Three thresholds in r²SCAN were checked against electron-beam damage. A threshold's largest part is the energy to free an atom, which was checked by 24 elements' cohesive energies, without zero-point or spin–orbit terms. In r²SCAN those are a mean of 0.36 eV (6%) off, and the differences between elements 0.51 eV (25%), of which 94% have the right sign. The three thresholds meet the marks that were set beforehand, but those differences miss theirs, of 20%, so a comparison between elemental solids is rough. Its bonds to other elements weren't checked.", "slab": "Cl₆H₁₆Si₅₆, over 118 Å². The slab was cut from the bulk crystal, with 7 atomic layers and an H-capped back. The lowest 2 layers and their H are held. Of the surface before its modification: The p(2×2) buckling stands in for the real face's closely related c(4×2). The modified layer is the lowest, in r²SCAN+rVV10 in our DFT code, of those that learned potentials proposed after 4,666 trial structures. A plasma leaves a layer that is less ordered, and often thicker. Its lattice is r²SCAN+rVV10's, from our DFT code. Its free atoms were relaxed in r²SCAN in VASP, to a largest force of 0.03 eV/Å.", "threshold_in_r²SCAN": {"eV": 5.1, "between_eV": [4.839, 5.105], "found": "where the spare energy vanishes, by interpolation", "the_Cl_leaves_just_above_it_as": "Cl", "ratio_to_the_frozen_removal_energy": 1.25}, "the_kicked_atoms": {"about": "In r²SCAN, before the kick. Bonds are judged by distance, up to 1.25 times the covalent radii's sum, but none is counted between a compound's cations, and only one for an H on a non-metal. Bader's charges scatter by about 0.1 e between like atoms, and divide a bond between the host's own atoms unreliably.", "kicked_mass_Da": 35.5, "depth_of_the_Cl_under_the_highest_atom_Å": 0.0, "bonds_to_the_rest_Å": {"Cl–Si": [2.06]}, "Bader_charges_e": {"the_kicked_Cl": -0.74, "mean_of_the_atoms_that_hold_it": {"Si": 0.7}}, "the_slab's_gap_on_these_k_points_eV": 1.06}, "frozen_removal_energy": {"about": "The energy to take the kicked atoms far away with every atom frozen, theirs and the slab's, as single points on the r²SCAN structure. The slab and the free atoms are each neutral, and each the lowest that a few starting spins led to. The other methods start from r²SCAN's electronic states, and only rVV10 has long-range dispersion. Nothing relaxes, so it's more than a desorption energy.", "eV": {"r²SCAN": 4.07, "r²SCAN+rVV10": 4.18, "PBEsol": 4.33, "RPBE": 3.8, "HSE06": 4.07}, "the_methods": "agree that it costs energy", "spread_eV": 0.52, "spread_%_of_r²SCAN's": 12.9, "moments_in_r²SCAN_μB": {"free Cl": 1, "the slab that is left": 1.0}}, "trials_in_r²SCAN": [{"kick_eV": 4.839, "outcome": "Cl comes clear, but would fall back", "after_fs": 169, "steps_calculated": 53, "highest_rise_Å": 3.1, "kinetic_energy_along_the_normal_eV": 0.05, "binding_that_remains_eV": 0.39, "spare_eV": -0.38, "gained_by_changes_of_spin_state_eV": 0.03, "drift_of_the_total_energy_%_of_the_kick": 0.7}, {"kick_eV": 5.105, "outcome": "Cl leaves", "after_fs": 122, "steps_calculated": 40, "highest_rise_Å": 3.16, "kinetic_energy_along_the_normal_eV": 0.36, "binding_that_remains_eV": 0.32, "spare_eV": 0.01, "gained_by_changes_of_spin_state_eV": 0.03, "drift_of_the_total_energy_%_of_the_kick": 0.6}, {"kick_eV": 5.997, "outcome": "Cl leaves", "after_fs": 72, "steps_calculated": 32, "highest_rise_Å": 2.82, "kinetic_energy_along_the_normal_eV": 1.6, "binding_that_remains_eV": 0.3, "spare_eV": 1.27, "gained_by_changes_of_spin_state_eV": 0.04, "drift_of_the_total_energy_%_of_the_kick": 0.6}], "the_slowest_flight_that_left": {"about": "In r²SCAN, after the kick of 5.105 eV. The rise, the kinetic energy and the pull are along the normal, for the centre of mass of the kicked atoms with any ligands that hung on them, less any that have broken away. Their moment is that within the PAW spheres, which hold only part of it.", "columns": ["fs", "rise_Å", "kinetic_energy_eV", "the_cell's_potential_energy_eV", "pull_back_eV_per_Å", "moment_μB"], "rows": [[10.13, 0.51, 4.12, 0.95, 2.71, 0.0], [22.49, 1.04, 2.74, 2.15, 2.38, 0.0], [37.92, 1.57, 1.63, 3.17, 1.85, 0.0], [58.24, 2.08, 0.88, 3.93, 1.0, 0.38], [82.09, 2.54, 0.55, 4.16, 0.47, 0.46], [113.89, 3.04, 0.39, 4.33, 0.23, 0.49]], "hardest_pull_eV_per_Å": 2.71, "at_a_rise_of_Å": 0.6, "as_Cl_comes_clear": {"angle_from_the_normal_deg": 23, "kinetic_energy_of_its_sideways_motion_eV": 0.06, "kinetic_energy_of_the_slab_eV": 0.36, "largest_move_of_an_atom_of_the_slab_Å": 0.47}}, "least_energy_of_a_particle_that_could_give_the_kick": {"about": "By the kinematics of one elastic head-on collision, from the r²SCAN threshold. They hold only for one direct hit from behind the atom, as by an electron that has crossed a thin foil, and aren't thresholds for a plasma's ions.", "an_ion_eV": {"He": 14.0, "Ne": 5.52, "Ar": 5.12, "Kr": 6.1, "Xe": 7.62}, "an_electron_keV": 76.6}, "tests_of_the_method": {"The frozen removal energy in r²SCAN on a Γ-centred 3×3 mesh": {"eV": 4.07, "difference_eV": 0.0, "difference_%": 0.0}, "The whole search in r²SCAN with half the time step": {"eV": 5.11, "difference_eV": 0.01, "difference_%": 0.1, "between_eV": [4.955, 5.227]}}, "structure": {"about": "In Å, with atoms counted from 0.", "cell": [[10.872, 0.0, 0.0], [0.0, 10.872, 0.0], [0.0, 0.0, 24.9]], "symbols": ["Si", "Si", "Si", "Si", "Si", "Si", "Si", "Si", "Si", "Si", "Si", "Si", "Si", "Si", "Si", "Si", "H", "H", "H", "H", "H", "H", "H", "H", "H", "H", "H", "H", "H", "H", "H", "H", "Si", "Si", "Si", "Si", "Si", "Si", "Si", "Si", "Si", "Si", "Si", "Si", "Si", "Si", "Si", "Si", "Si", "Si", "Si", "Si", "Si", "Si", "Si", "Si", "Si", "Si", "Si", "Si", "Si", "Si", "Si", "Si", "Si", "Si", "Si", "Si", "Si", "Si", "Si", "Si", "Cl", "Cl", "Cl", "Cl", "Cl", "Cl"], "positions": [[5.436, 5.436, 2.928], [8.154, 8.154, 2.928], [5.436, 0.0, 2.928], [8.154, 2.718, 2.928], [0.0, 5.436, 2.928], [2.718, 8.154, 2.928], [0.0, 0.0, 2.928], [2.718, 2.718, 2.928], [9.513, 6.795, 4.287], [1.359, 9.513, 4.287], [9.513, 1.359, 4.287], [1.359, 4.077, 4.287], [4.077, 6.795, 4.287], [6.795, 9.513, 4.287], [4.077, 1.359, 4.287], [6.795, 4.077, 4.287], [4.622, 4.638, 2.007], [6.25, 6.233, 2.007], [7.356, 7.339, 2.007], [8.951, 8.968, 2.007], [4.644, 10.056, 2.0], [6.227, 0.815, 2.0], [7.338, 1.927, 2.0], [8.969, 3.509, 2.0], [0.791, 6.251, 2.0], [10.08, 4.62, 2.0], [3.533, 8.945, 2.0], [1.903, 7.362, 2.0], [0.814, 0.798, 2.007], [10.057, 10.074, 2.007], [1.92, 1.904, 2.007], [3.515, 3.532, 2.007], [8.165, 5.424, 5.646], [0.036, 8.125, 5.641], [8.136, 0.02, 5.643], [10.847, 2.742, 5.646], [2.698, 5.454, 5.643], [5.407, 8.182, 5.648], [2.736, 10.853, 5.648], [5.465, 2.682, 5.641], [1.372, 6.796, 7.089], [4.07, 9.519, 7.09], [1.356, 1.362, 6.93], [4.075, 4.059, 6.904], [6.786, 6.803, 6.933], [9.531, 9.514, 6.904], [6.793, 1.346, 7.089], [9.504, 4.085, 7.073], [-0.005, 5.436, 8.471], [2.732, 8.149, 8.501], [-0.004, 0.0, 8.247], [2.718, 2.722, 8.247], [5.397, 5.443, 8.234], [8.146, 8.192, 8.234], [5.44, 10.858, 8.501], [8.154, 2.722, 8.471], [4.197, 6.759, 9.761], [6.83, 9.393, 9.761], [4.008, 1.428, 9.734], [6.696, 4.119, 9.721], [9.47, 6.894, 9.721], [1.29, 9.581, 9.734], [9.57, 1.295, 9.726], [1.423, 4.019, 9.726], [3.206, 4.973, 10.934], [5.832, 7.757, 11.176], [2.206, 0.512, 10.944], [4.893, 3.243, 10.951], [7.387, 6.202, 10.502], [10.346, 8.696, 10.95], [8.616, 10.383, 10.934], [0.494, 2.224, 10.936], [2.718, 5.468, 12.876], [-0.028, 2.746, 12.863], [10.805, 8.155, 12.886], [8.122, 10.871, 12.876], [2.715, 0.003, 12.876], [5.434, 2.785, 12.886]], "held_atoms": [0, 1, 2, 3, 4, 5, 6, 7, 8, 9, 10, 11, 12, 13, 14, 15, 16, 17, 18, 19, 20, 21, 22, 23, 24, 25, 26, 27, 28, 29, 30, 31], "kicked_atoms": [74], "direction_of_the_kick": [0, 0, 1], "moves_of_over_0.2_Å_by_the_end_of_the_trial_at_5.105_eV": {"Si 53": [0.02, -0.11, 0.27], "Si 57": [0.1, 0.17, 0.13], "Si 60": [0.18, 0.04, 0.3], "Si 61": [-0.06, -0.06, 0.19], "Si 65": [0.1, -0.09, -0.38], "Si 68": [0.23, -0.13, 0.08], "Si 69": [0.08, -0.02, 0.46], "Si 70": [0.07, 0.0, 0.28], "Cl 74": [-0.41, 0.42, 3.16], "Cl 75": [-0.17, 0.15, 0.15]}}, "run_times": ["r²SCAN relaxation in VASP (78 atoms): 208 s on 32 vCPUs (AMD EPYC).", "single point in VASP (r²SCAN), 9 runs (77 to 78 atoms): 73 to 874 s each on 32 vCPUs (AMD EPYC, Intel Xeon).", "single points of a free atom or molecule in VASP, in several spin states (r²SCAN) (1 atoms): 31 s on 16 vCPUs (AMD EPYC).", "a leg of a r²SCAN trajectory in VASP, 6 runs (78 atoms): 1,557 to 4,551 s each on 32 vCPUs (AMD EPYC, Intel Xeon).", "single points in VASP (r²SCAN, r²SCAN+rVV10, PBEsol, RPBE), 2 runs (77 to 78 atoms): 144 to 250 s each on 32 vCPUs (AMD EPYC).", "single points of a free atom or molecule in VASP, in several spin states (r²SCAN, r²SCAN+rVV10, PBEsol, RPBE) (1 atoms): 41 s on 16 vCPUs (AMD EPYC).", "r²SCAN single point in VASP, with Bader's charges by critic2 (78 atoms): 120 s on 32 vCPUs (AMD EPYC).", "single points in VASP (r²SCAN, HSE06), 2 runs (77 to 78 atoms): 958 to 1,521 s each on 32 vCPUs (AMD EPYC).", "single points of a free atom or molecule in VASP, in several spin states (r²SCAN, HSE06) (1 atoms): 42 s on 16 vCPUs (Intel Xeon)."]}